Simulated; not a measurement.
{"series": "The residual resistivity of Rh (fcc) with Ti on sites of Rh", "what_changes": "their number", "about": "These values are gathered from the members' own records, and the series may have further members that aren't given here. A pair of members is compared in the methods that have both. The methods disagree on it if two put it in opposite orders, each by more than any stated margin, and it's otherwise too close to tell if one is within that margin. Signs are counted likewise. A percentage is null where the mean size is within the margin. Agreement between methods doesn't show that they're right.", "quantities": [{"quantity": "the residual resistivity, in µΩ·cm", "methods_and_checks": ["The Kubo–Greenwood formula on plane-wave DFT in VASP, with our own extrapolation from an added scattering rate η to none, in three random supercells of about 200 sites, with their atoms at rest after relaxations by a learned potential and then PBEsol. The cells' scatter leaves a value unsure by several per cent or more, in all the methods alike, so close members' order is unsure. We didn't calculate whether a crystal would hold so much disorder. We compared about 680 of our results with about 3 defects for each 100 sites, in PBEsol, with the dilute limit by another method and program, which they needn't match exactly. In hosts with ample carriers, about 530 defects with no spin gave a median of 0.99 times that limit, with four fifths between 0.78 and 1.22 times, and all between 0.3 and 2.5. Another 70 weak scatterers, whose limit is under 5 µΩ·cm, gave 0.8 to 2.3 times, and 34 that were run with spin 0.2 to 1.9. In semimetals and other hosts with few carriers, 46 gave 0.1 to 3.3 times. That leaves out the cases that we call unresolved and ten whose guests lay in another place, and no larger amount was compared. The functionals share these errors, so their spread is no bound on them. This method narrowly passed its lab check on crystals. r²SCAN (or PBEsol, for three with moments) was off by a factor of 1.32 on average, where our limit for passing is 1.35, against the measured residual resistivities of 21 crystals with 2 to 26% of vacancies or solutes. It gave 0.6 to 1.3 times the measured value, but 3.5 times for one nitride whose perfect crystal is unstable. It put in the right order all ten pairs that differ only in amount, and whose measured values differ by over 20%. None had interstitials or exchanged atoms, and none was of NiAl, TiN, Ru, Mo, Rh or Ir."], "members": [{"member": "2.9 for each 100 of all its sites", "r²SCAN": 8.0, "PBEsol": 8.0, "LDA": 7.9}, {"member": "5.8 for each 100 of all its sites", "r²SCAN": 16.3, "PBEsol": 16.0, "LDA": 15.8}, {"member": "12.0 for each 100 of all its sites", "r²SCAN": 35.7, "PBEsol": 34.9, "LDA": 34.6}], "agreement": {"margin": 2.0, "all methods": {"on_each_member's_sign": {"agree": 3, "disagree": 0}, "on_each_pair's_order": {"agree": 3, "disagree": 0}}, "PBEsol against r²SCAN": {"on_each_member's_sign": {"agree": 3, "disagree": 0}, "on_each_pair's_order": {"agree": 3, "disagree": 0}, "mean_difference": -0.367, "mean_absolute_difference_as_percent_of_the_mean_size": 1.8, "mean_absolute_difference_in_changes_between_members_as_percent_of_their_mean_size": 2.9}, "LDA against r²SCAN": {"on_each_member's_sign": {"agree": 3, "disagree": 0}, "on_each_pair's_order": {"agree": 3, "disagree": 0}, "mean_difference": -0.567, "mean_absolute_difference_as_percent_of_the_mean_size": 2.8, "mean_absolute_difference_in_changes_between_members_as_percent_of_their_mean_size": 3.6}}}]}